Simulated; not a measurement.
{"property": "capture of carriers at a defect's level", "host": "β-Ga₂O₃", "formula": "Ga2O3", "space_group": "C2/m", "defect": "Ca on a site of Ga next to a vacancy of Ga", "symbol": "Ca_Ga–v_Ga", "level": "(+2/+1)", "lies_on": "site 1 of Ga's 2 kinds (4 O at a mean 1.84 Å in the crystal) and site 2 of Ga's 2 kinds (6 O at a mean 2.00 Å in the crystal)", "method": "Every value is calculated by DFT, and not measured, in our plane-wave PAW DFT code. Each is under its method's name: the screened hybrid HSE06; DD-r²SCAN, which is r²SCAN with a share of 1/ε∞ = 0.265 of unscreened exact exchange; the middle-range hybrid HISS; or plain r²SCAN, whose gap is too narrow. The cell has 170 sites, on r²SCAN's lattice, with one mean-value k-point and smooth cutoffs centred on 510 eV (HSE06 and HISS) and 540 eV (DD-r²SCAN and r²SCAN). Each charge's start came from a search of many sites, shapes and spins in r²SCAN and HSE06, on an earlier build. HSE06 relaxed those starts. To find two states that a downhill path joins, one charge's structure is then given the other charge and relaxed. Each method relaxed both states at those spins, and followed each along the line through the minima, with closed shells kept unpolarised. Lower electronic states were searched for at both minima's structures, and not at the other points. The points take a looser SCF tolerance than the default, which moved a test's energy by under 0.2 meV. Where the carrier leaves its orbital on the defect, the difference of the two curves is extended as a straight line. Levels have Kumagai and Oba's correction (Phys. Rev. B 89, 195205), and count from that method's own band edges. The ions beyond the cell are added, as a second vibration that a point charge displaces, to the relaxation energies, Huang–Rhys factors, light, barriers and cross-sections. Cross-sections follow Alkauskas, Yan and Van de Walle (Phys. Rev. B 90, 075202), on each method's anharmonic curves. All take HSE06's electron–phonon coupling with the bands within 26 meV of the edge, uncorrected for the cell's charge, and a point charge's Sommerfeld factor at HSE06's harmonic mean mass. That analysis is by our own code. There is no spin–orbit coupling, dispersion term, vibrational entropy or narrowing of the gap by vibrations.", "lab_check": {"result": "This kind missed most of the marks that were set before it was compared with measurements. Only its levels passed. The figures are HSE06's, mostly for Si, Ge and GaN, and no gate oxide or silicon nitride was checked.", "levels": "Passed in HSE06 and DD-r²SCAN, and missed in the other two. 55 of 57 were found, and missed by 0.13 eV on average (10% of the gap), and by up to 0.67. DD-r²SCAN's missed by 0.13, HISS's by 0.18 and r²SCAN's by 0.28. Differences within a host missed by 0.14 eV, which is 90% of their mean size, though those over 0.2 eV had the right sign in 93% of pairs. The only three in oxides (Ga₂O₃ and ZnO) were all about 0.4 eV too shallow (34 to 71% of their depth). HSE06's gaps of GaN and AlN are 8% too narrow, and the other hybrids' 5 to 16% too wide. Oxides' gaps may be further off.", "relaxation_energies": "Missed. 20 were too large by 0.17 eV on average (53% of the measured mean), as an offset and not a factor, and the other hybrids' were larger still. In GaN about 0.07 eV of that comes from how the measured ones are defined. Changes within a host were good to 28%, and those over 0.1 eV had the right sign in 96% of pairs. Ten phonon energies were 37% too low, largely as they leave out the ions beyond the cell.", "light": "Missed. All 16 energies were too low, by 0.45 eV on average (17%; DD-r²SCAN's missed by 12% and HISS's by 11%) and by up to 1.3 in ZnO, though changes over 0.2 eV within a host all had the right sign. Ten widths in GaN were within 11% on average, but their order was unreliable.", "cross_sections": "Missed badly. 30 of 44 got a value. The 16 that release under three times their relaxation energy were off by a median factor of 10, and by up to 10⁵. The other 14 were off by a median factor of about 6,000, and by up to 10¹⁰ or more, nearly all too low, as were all 7 at attractive centres.", "barriers": "Missed. The cross-sections' own had a value for only 11, which missed by 0.02 eV on average, or as much as their size. Of the 16 classical barriers on the curves, 8 were under 0.1 eV, and the rest were 0.12 to 2.3 eV. So a high barrier or a small cross-section here doesn't show that the real capture is slow."}, "known_error": "A random sample, of 69 levels of 25 defects, was repeated in HSE06 in a cell about twice as large, at one k-point. In gaps over 2 eV the levels moved by 0.3% of the gap on average, the relaxation energies by 1.5% of their mean and the barriers by 5% of theirs. In narrower gaps those were 1.3%, 7% and 27%, the last mostly in a few cases. Cross-sections typically moved under twofold, but at worst by over 10⁵ (in Ge). By the later, fuller set of those repeats, about one in nine distances between the minima, and one in seven Huang–Rhys factors, moved by 10% or more. Searching 26 crossings in all coordinates changed their barriers by about 20% of their mean, and lowered 5 by over 0.1 eV. In a small cell, VASP's HSE06 repeated 172 sums of the two relaxation energies to 0.3% of their mean in the wider gaps, and to 0.5% in the narrower. In one more it ended in another electronic state, and was 55% higher. A barrier that rests on an extended curve is rough. Searching 61 defects again, with three times the random moves, found a lower state at 7 of their 183 stable charges (4%).", "definitions": "Q is the mass-weighted distance along the straight line from the higher charge's minimum (x = 0) to the lower's (x = 1). A charge's relaxation energy is its energy at the other's structure above its own minimum. Its phonon energy is from the cell's curvature along Q about that minimum, and its Huang–Rhys factor counts the phonons in its relaxation. A barrier on the curves is the least classical energy at which the two states meet, with the carrier at its band's edge. Tunnelling or a crossing off the line can make a real activation energy far lower, and a repulsive centre's field adds to it. Marcus's is (released − λ)²/4λ, for the mean relaxation energy λ, where the two are within twofold. A capture is inverted if it releases more than the final charge's relaxation energy. Light's energies are vertical ones, between the level and that band's edge. They're given where they lie in the gap and both charges keep the carrier on the defect, and don't show that it glows. A width is at half height, for a Gaussian. It takes one vibration along the line for all those in the cell, and so is narrower than they would give wherever soft and stiff ones both take part. A cross-section is for direct capture by many phonons alone, into one final structure, and is the coefficient over √(3kT/m), with the density-of-states mass. It leaves out capture through excited or hydrogen-like states, other vibrations, Auger capture and light, so a real one can be far larger. The carrier is taken to be in its band, though many oxides trap holes by themselves. A host's atom between the sites, with an empty site beside it, has sometimes just swung aside by about 1 Å, with its bonds whole. A small v is a vacancy.", "notes_with_values_in_HSE06_unless_they_name_another_method": ["In this host HSE06 traps a hole with no defect, about 0.24 eV from its band's edge. So a defect binds one only by as much as its level is deeper than that.", "Some of these results are doubtful; see the notes after them."], "band_gap_eV": {"HSE06": 4.21, "DD-r²SCAN": 5.54, "HISS": 5.39, "r²SCAN": 3.02}, "level_above_valence_band_eV": {"HSE06": 0.21, "DD-r²SCAN": 0.82, "HISS": 0.59, "r²SCAN": -0.35}, "distance_between_the_minima_u½Å": {"HSE06": 2.55, "DD-r²SCAN": 2.53, "HISS": 2.64, "r²SCAN": 0.94}, "longest_move_of_an_atom_Å": {"HSE06": 0.3, "DD-r²SCAN": 0.23, "HISS": 0.21, "r²SCAN": 0.07}, "part_of_each_relaxation_energy_from_ions_beyond_the_cell_eV": 0.3, "states": [{"charge": 2, "net_spin_μB": 2, "structure_in_HSE06": "One Ga lies between the sites, with 6 O at 1.87 to 2.39 Å. One Ca lies 0.41 Å from a 6-fold site of Ga, with 6 O at 2.21 to 2.45 Å. A 4-fold site of Ga is empty, 1.91 Å from the Ga and 2.91 Å from the Ca. A 4-fold site of Ga is empty, 1.72 Å from the Ga and 6.25 Å from the Ca. The two empty sites are 3.61 Å apart. Those two atoms are 4.58 Å apart. Of the host's other atoms, these have drawn together: O–O from 2.95 to 1.29 Å. Of the host's other atoms, these have drawn apart: Ga–O from 1.94 to 2.87 Å.", "relaxation_is_a_rough_one_from_an_extended_curve_in": "HSE06, DD-r²SCAN and r²SCAN", "relaxation_energy_eV": {"HSE06": 1.14, "DD-r²SCAN": 1.16, "HISS": 1.19, "r²SCAN": 0.34}, "phonon_energy_meV": {"HSE06": 35, "DD-r²SCAN": 35, "HISS": 34, "r²SCAN": 20}, "Huang_Rhys_factor": {"HSE06": 28.0, "DD-r²SCAN": 28.0, "HISS": 30.0, "r²SCAN": 6.0}}, {"charge": 1, "net_spin_μB": 1, "structure_in_HSE06": "One Ga lies between the sites, with 6 O at 1.87 to 2.41 Å. One Ca lies 0.36 Å from a 6-fold site of Ga, with 6 O at 2.14 to 2.44 Å. A 4-fold site of Ga is empty, 1.95 Å from the Ga and 2.95 Å from the Ca. A 4-fold site of Ga is empty, 1.68 Å from the Ga and 6.28 Å from the Ca. The two empty sites are 3.61 Å apart. Those two atoms are 4.65 Å apart. Of the host's other atoms, these have drawn together: O–O from 2.95 to 1.29 Å. Of the host's other atoms, these have drawn apart: Ga–O from 1.94 to 2.89 Å.", "relaxation_energy_eV": {"HSE06": 1.35, "DD-r²SCAN": 1.43, "HISS": 1.47, "r²SCAN": 0.38}, "phonon_energy_meV": {"HSE06": 36, "DD-r²SCAN": 38, "HISS": 39, "r²SCAN": 29}, "Huang_Rhys_factor": {"HSE06": 33.0, "DD-r²SCAN": 33.0, "HISS": 34.0, "r²SCAN": 6.4}}], "electron_capture": {"reaction": "Ca_Ga–v_Ga(+2) + e⁻ → Ca_Ga–v_Ga(+1)", "centre": "attractive", "energy_released_eV": {"HSE06": 4.0, "DD-r²SCAN": 4.72, "HISS": 4.8, "r²SCAN": 3.37}, "barrier_rests_on_an_extended_curve_in": "HSE06, DD-r²SCAN, HISS and r²SCAN", "barrier_on_the_curves_eV": {"HSE06": "0.7 to 1.5, by whether the extension is straight or follows the carrier's eigenvalue, whose 0.7 is usually the nearer", "DD-r²SCAN": "1.3 to 1.9, by whether the extension is straight or follows the carrier's eigenvalue, whose 1.3 is usually the nearer", "r²SCAN": "over 2.5"}, "Marcus's_barrier_eV": {"HSE06": 1.52, "DD-r²SCAN": 2.28, "HISS": 2.26, "r²SCAN": "over 2.5"}, "emitted_light_eV": {"HSE06": 2.64, "DD-r²SCAN": 3.3, "HISS": 3.33, "r²SCAN": 3.0}, "its_width_at_0_K_eV": {"DD-r²SCAN": 0.63, "HISS": 0.62, "r²SCAN": 0.38}, "doubts_on_the_cross_section": "The coupling was taken at a minimum beyond the stretch over which the curves follow one orbital, so it may be another orbital's. An attractive centre often captures much faster through its hydrogen-like states.", "direct_multiphonon_cross_section_at_300_K_cm²": {"HISS": "under 1e-24", "r²SCAN": "under 1e-24"}, "in_HSE06": {"coupling_eV_per_u½Å": 0.018, "coupling_taken_at": "Ca_Ga–v_Ga(+2)", "Sommerfeld_factor_at_300_K": 15.0}}, "hole_capture": {"reaction": "Ca_Ga–v_Ga(+1) + h⁺ → Ca_Ga–v_Ga(+2)", "centre": "repulsive", "energy_released_eV": {"HSE06": 0.21, "DD-r²SCAN": 0.82, "HISS": 0.59, "r²SCAN": -0.35}, "barrier_rests_on_an_extended_curve_in": "HSE06 and DD-r²SCAN", "barrier_on_the_curves_eV": {"DD-r²SCAN": 0.03}, "Marcus's_barrier_eV": {"HSE06": 0.21, "DD-r²SCAN": 0.04, "HISS": 0.1, "r²SCAN": 0.35}, "absorbed_light_that_frees_the_carrier_eV": {"HSE06": 1.56, "DD-r²SCAN": 2.25, "HISS": 2.06}, "doubts_on_the_cross_section": "The coupling was taken at a minimum beyond the stretch over which the curves follow one orbital, so it may be another orbital's. A point charge overstates the repulsion of so heavy or weakly screened a carrier.", "direct_multiphonon_cross_section_at_300_K_cm²": {"HSE06": 7.5e-23, "DD-r²SCAN": 5.6e-20, "HISS": 4.6e-21}, "its_range_among_the_hybrids_in_decades": 2.9, "in_HSE06": {"coupling_eV_per_u½Å": 0.02, "coupling_taken_at": "Ca_Ga–v_Ga(+2)", "Sommerfeld_factor_at_300_K": 1.4e-05, "coefficient_at_300_K_cm³_per_s": 4.5e-16, "cross_section_cm²": {"150 K": "under 1e-24", "450 K": 2.2e-21}, "its_activation_energy_near_300_K_eV": 0.24}}, "agreement_between_methods": {"the_level_lies": {"in the gap's lower half": "HSE06, DD-r²SCAN and HISS", "outside the gap": "r²SCAN"}, "the_lower_barrier_on_the_curves_is": {"the hole's": "HISS and r²SCAN"}, "the_electron's_capture_is": {"inverted": "HSE06, DD-r²SCAN, HISS and r²SCAN"}, "the_hole's_capture_is": {"not inverted": "HSE06, DD-r²SCAN, HISS and r²SCAN"}, "range_of_λ_among_the_hybrids_as_percent_of_its_mean": 7}, "atoms_in_HSE06": {"orbital_that_takes_the_carrier": "By Löwdin's projections at x = 0.5 and one k-point, which can make like atoms differ, it has 43% on O10 (mostly p) and 36% on O13 (mostly p), and 10% on the half of the atoms that is furthest from the defect.", "bonds_and_near_distances_that_change_most_Å_from_+2_to_+1": ["O10–O13 2.29 → 2.82", "O13–Ga6 2.084 → 1.954", "O10–Ca1 2.240 → 2.135", "Ga3–O10 1.888 → 1.802", "Ga4–O13 1.913 → 1.838", "Ga2–O10 1.872 → 1.798", "Ga5–O13 1.916 → 1.842", "O3–O5 3.010 → 2.977", "O4–O2 2.782 → 2.811", "O7–O5 3.057 → 3.080"], "shortest_distances_between_a_vacancy's_neighbours_Å": ["O–O 1.29 → 1.29 (2.95 in the perfect crystal)", "O–O 2.70 → 2.70 (2.96 in the perfect crystal)", "O–O 2.78 → 2.79 (3.04 in the perfect crystal)", "O–O 2.78 → 2.81 (2.95 in the perfect crystal)", "O–O 2.82 → 2.82 (2.96 in the perfect crystal)", "O–O 2.97 → 2.95 (2.96 in the perfect crystal)"], "columns": "atom | place at x = 0, in Å from the defect's middle | move to x = 1, in Å | moments at x = 0 and 1, in μB | Bader charges likewise", "nearest_atoms": ["Ga1 | -0.21 0.22 -1.14 | -0.02 0.00 -0.03 | 0.00 0.00 | 2.04 2.04", "Ca1 | 0.67 -1.01 3.19 | -0.04 0.00 0.04 | 0.00 0.00 | 1.63 1.62", "O1 | 0.08 1.58 0.81 | -0.01 0.00 -0.01 | 0.40 0.40 | -0.42 -0.43", "O2 | 0.55 0.97 1.84 | 0.01 -0.01 -0.02 | 0.52 0.53 | -0.35 -0.34", "O3 | -1.39 0.40 -4.45 | 0.01 0.00 -0.01 | 0.89 0.88 | -0.72 -0.72", "O4 | -0.55 -1.09 0.33 | -0.02 0.01 -0.07 | 0.00 -0.01 | -1.32 -1.32", "O5 | 0.15 -1.14 -2.37 | 0.00 0.01 -0.04 | 0.01 0.01 | -1.34 -1.34", "O6 | 0.11 1.84 -2.08 | 0.00 0.01 0.00 | 0.01 0.01 | -1.33 -1.33", "O7 | -2.14 0.46 -1.12 | -0.02 0.01 -0.03 | 0.00 0.00 | -1.33 -1.34", "O8 | 1.80 0.31 -0.84 | 0.00 0.00 -0.01 | 0.01 0.01 | -1.35 -1.35", "O9 | 2.61 -1.10 4.25 | 0.00 0.00 0.02 | 0.00 0.00 | -1.37 -1.38", "O10 | -1.55 -1.14 3.43 | 0.05 -0.01 -0.30 | 0.47 0.00 | -1.04 -1.36", "O11 | 0.92 -2.99 2.10 | 0.00 0.02 0.01 | -0.80 -0.81 | -0.82 -0.81", "O12 | 0.44 0.56 4.90 | -0.01 0.01 0.03 | 0.00 0.00 | -1.35 -1.35", "Ga2 | -2.42 0.47 3.05 | 0.04 -0.06 -0.04 | 0.01 0.00 | 1.98 1.98", "O13 | -1.81 -1.12 5.71 | -0.05 0.00 0.22 | 0.43 0.00 | -1.05 -1.33", "Ga3 | -2.43 -2.75 2.96 | 0.04 0.05 -0.04 | 0.01 0.00 | 1.98 1.98", "Ga4 | -0.86 0.46 6.22 | -0.05 -0.04 0.02 | 0.01 0.00 | 1.98 1.98", "Ga5 | -0.84 -2.69 6.19 | -0.05 0.04 0.03 | 0.00 0.00 | 1.98 1.98", "Ga6 | -3.90 -1.13 5.66 | 0.09 0.00 0.02 | 0.00 0.00 | 2.05 2.05"]}, "curves_in_HSE06": {"columns": "x | Q in u½Å | the cell's energy in eV above its own minimum, of Ca_Ga–v_Ga(+2) | of Ca_Ga–v_Ga(+1). Brackets mark a point that the curve leaves out, as one charge's electrons are changing their state there or before it, and a dash one that wasn't obtained.", "points": ["-1.36 | -3.48 | (1.353) | (3.552)", "-1.00 | -2.57 | 1.430 | (2.782)", "-0.72 | -1.83 | 0.646 | (1.934)", "-0.41 | -1.04 | 0.185 | (1.429)", "0.00 | 0.00 | 0.000 | (1.057)", "0.25 | 0.64 | 0.055 | 0.622", "0.50 | 1.28 | 0.199 | 0.268", "0.75 | 1.92 | (0.391) | 0.065", "1.00 | 2.55 | (0.531) | 0.000", "1.37 | 3.49 | (0.663) | 0.128", "1.80 | 4.59 | – | 0.581", "2.26 | 5.77 | – | 1.381", "2.76 | 7.06 | – | 2.584"]}, "host_crystal": {"primitive_cell_Å": ["0.0000 3.0398 0.0000", "-1.3888 0.0000 5.6410", "6.1283 -1.5199 0.0022"], "supercell_matrix": [[-2, -2, -1], [-4, 1, 0], [1, -1, -2]], "nearest_image_Å": 12.6, "means_over_directions_in_r²SCAN": {"optical_permittivity": 3.78, "static_permittivity": 11.0, "mean_longitudinal_optical_phonon_meV": 80}, "masses_of_one_band_and_valley_in_HSE06": {"electron": {"density_of_states": 0.27, "harmonic_mean": 0.27}, "hole": {"density_of_states": 3.7, "harmonic_mean": 3.6}}}, "notes_on_the_results": {"notes_with_values_in_HSE06_unless_they_name_another_method": ["This Ca_Ga–v_Ga(+2) lies 0.39 eV above the lowest that was found at that charge, which lies on site 1 of Ga's 2 kinds (4 O at a mean 1.84 Å in the crystal) and site 1 of Ga's 2 kinds (4 O at a mean 1.84 Å in the crystal) and has a net spin of 4 μB against this one's 2. The level between the two charges' lowest states, which needs a change of site, is at -0.11 eV from the valence band's edge.", "Ca_Ga–v_Ga(+2) is never the lowest charge (a negative U), by at least 0.32 eV: +3 and +1 are equal at 0.21 eV from the valence band's edge, though their lowest states and its own aren't all on one kind of site.", "The search for starts, in HSE06 or r²SCAN, met a state well under its own lowest Ca_Ga–v_Ga(+2), at this charge or another, in which the host had rearranged further or another defect had formed. That state wasn't taken as a start.", "Ca_Ga–v_Ga(+2) has opposed moments, and may be a broken-symmetry stand-in for its true spin state.", "This Ca_Ga–v_Ga(+1) lies 0.71 eV above the lowest that was found at that charge, and so is metastable. The level between the two charges' lowest states, which needs a change of site, is at -0.11 eV from the valence band's edge.", "The search for starts, in HSE06 or r²SCAN, met a state well under its own lowest Ca_Ga–v_Ga(+1), at this charge or another, in which the host had rearranged further or another defect had formed. That state wasn't taken as a start.", "Ca_Ga–v_Ga(+1) has opposed moments, and may be a broken-symmetry stand-in for its true spin state.", "One carrier changes the net spin by only 1 μB, so no single capture joins the two charges' lowest states.", "In HSE06, DD-r²SCAN and HISS Ca_Ga–v_Ga(+1) changes its electronic state on the way to the conduction band, probably as its remaining hole hops to the carrier's atom. Its curve is extended from before that change.", "In HSE06 the curves leave out one or more points at or between the minima, from where the energy or slope breaks from their trend, so barriers beyond that are less sure.", "In HISS the carrier changes its orbital on the defect between the minima. The curves keep to one orbital, so barriers beyond that change are less sure.", "In r²SCAN the level lies outside the gap, so one of the two charges would give up its carrier to a band."]}, "run_times": ["HSE06 relaxation and search for lower electronic states in our DFT code, 4 runs (169 atoms): 42 to 54 s each on one H100.", "HSE06 in our DFT code: both charges' relaxations, the points of both curves, and the searches for lower electronic states (169 atoms): 376 s on one H100.", "HSE06 relaxation of the perfect supercell, and band edges in the primitive cell, in our DFT code (170 atoms): 19 s on one H200.", "HSE06 electron–phonon couplings with the band edges in our DFT code (169 atoms): 136 s on one H100.", "DD-r²SCAN in our DFT code: both charges' relaxations, the points of both curves, and the searches for lower electronic states (169 atoms): 463 s on one H100.", "DD-r²SCAN relaxation of the perfect supercell, and band edges in the primitive cell, in our DFT code (170 atoms): 17 s on one H200.", "HISS in our DFT code: both charges' relaxations, the points of both curves, and the searches for lower electronic states (169 atoms): 616 s on one H100.", "HISS relaxation of the perfect supercell, and band edges in the primitive cell, in our DFT code (170 atoms): 51 s on one H200.", "r²SCAN in our DFT code: both charges' relaxations, the points of both curves, and the searches for lower electronic states (169 atoms): 1,879 s on 32 vCPUs (Intel Xeon 6975P-C).", "r²SCAN relaxation of the perfect supercell, and band edges in the primitive cell, in our DFT code (170 atoms): 20 s on 32 vCPUs (AMD EPYC)."]}